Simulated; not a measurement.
{"material": "amorphous Hf₀.₈Ga₀.₂O₁.₉ on GaN", "family": "amorphous insulators on GaN and silicon carbide", "design": {"channel": "GaN", "host": "Hf", "guest": "Ga", "share": 0.2, "nitrogen": 0}, "what": "one periodic stack of amorphous Hf₀.₈Ga₀.₂O₁.₉ and GaN(0001), with two interfaces", "formula": "Ga128Hf32H18N120O85", "method": "Quenched from the melt with the learned potential PET-MAD, and partly relaxed in r²SCAN with the channel's inner planes held. The barriers use this stack's line-up, HSE06 edges for the channel, and dielectric-dependent PBE0 edges for the vibrating glass. The channel is two mirrored halves, whose backs are capped with hydrogen and face each other across a gap.", "check_against_measurements": {"summary": "Barriers for holes were compared with 18 photoemission values from three groups, mostly of simple oxides on GaN. A change of insulator within one group's values was 0.63 eV off, against 1.03 eV for predicting no change, but among the metal oxides alone it was hardly better than predicting no change. Barriers for electrons failed the same check (1.6 eV off, no better than no change), and oxynitrides, the interface's own dipole and the other properties are unchecked.", "properties": {"barrier for holes": {"bar": "missed, with an error in a change of 0.63 eV, where 0.5 was allowed and predicting no change gives 1.03", "least_change_taken_as_resolved": "0.65 eV"}}, "failed": {"barrier for electrons": "an error in a change of 1.63 eV, against a bar of 0.50 and 1.60 for predicting no change"}}, "known_limit": "Against 12 measured cases on GaN and SiC, ten of this method's conduction edges were within about 0.8 eV, as often high as low. MgO's was about 3 eV too low, and that of an oxide of Al and Ti 1.5 eV too high. So a change in the barrier for electrons between insulators was no better than predicting none.", "caveats": ["By our own rule, a cell is partly crystallised if its cations' strongest Bragg peak is over half a perfect crystal's. Glassy ones have 0.15 to 0.4 of it, and some lie between.", "The hybrid's gaps of these glasses can miss those of real films by about 2 eV either way. Silica's is 9.9 eV against a measured 8.9 (Afanas'ev and Stesmans, 2000), and MgO's barriers on GaN are 2.3 eV for holes and 0.1 for electrons, against a measured 1.2 and 2.8 (Supardan and colleagues, 2019)."], "against_photoemission": "This very pair wasn't compared. In the check's HfO₂ on GaN, the barrier for holes is 0.31 eV above the median of 2 series of measurements (whose values span 1.3 eV). This design may miss by another amount.", "quench_ps": 13.8, "partly_crystallised": false, "strongest_bragg_peak_of_the_cations": 0.236, "barriers_ev": {"electrons": 1.485, "holes": 1.082}, "r2scan_gap_at_one_k_point_ev": 1.911, "largest_force_left_ev_angstrom": 0.119, "structure_from_learned_potential": {"lattice_angstrom": [[9.567, 5.524, 0.0], [-9.567, 5.524, 0.0], [0.0, 0.0, 46.844]], "sites_fractional": [["Ga", 0.9971, 0.4989, 0.5984], ["Ga", 0.1581, 0.8294, 0.5958], ["Ga", 0.9927, 0.9996, 0.5977], ["Ga", 0.1605, 0.3303, 0.5988], ["Ga", 0.3231, 0.6633, 0.5953], ["Ga", 0.3257, 0.1636, 0.6009], ["Ga", 0.4925, 0.502, 0.5986], ["Ga", 0.6668, 0.8312, 0.5981], ["Ga", 0.4901, 0.9926, 0.5982], ["Ga", 0.6612, 0.3255, 0.5995], ["Ga", 0.827, 0.6595, 0.5978], ["Ga", 0.8247, 0.1606, 0.6007], ["N", 0.1578, 0.6642, 0.5827], ["N", 0.3279, 0.0005, 0.5849], ["N", 0.1636, 0.165, 0.5853], ["N", 0.3274, 0.4973, 0.584], ["N", 0.4975, 0.8295, 0.5854], ["N", 0.4948, 0.3318, 0.5882], ["N", 0.6613, 0.6623, 0.5846], ["N", 0.828, 0.9997, 0.5844], ["N", 0.6587, 0.1604, 0.5857], ["N", 0.8251, 0.4921, 0.5849], ["N", 0.9898, 0.8299, 0.5847], ["N", 0.9917, 0.3276, 0.5861], ["Ga", 0.165, 0.666, 0.5421], ["Ga", 0.3332, 0.0009, 0.5434], ["Ga", 0.1669, 0.1667, 0.5437], ["Ga", 0.3327, 0.4992, 0.5429], ["Ga", 0.5005, 0.8333, 0.5433], ["Ga", 0.4994, 0.3329, 0.5444], ["Ga", 0.6661, 0.6662, 0.5432], ["Ga", 0.8328, 0.0006, 0.5432], ["Ga", 0.6664, 0.1661, 0.5438], ["Ga", 0.8324, 0.4988, 0.5434], ["Ga", 0.9983, 0.8329, 0.5431], ["Ga", 0.9987, 0.3322, 0.5441], ["N", 0.0, 0.5, 0.5299], ["N", 0.1667, 0.8333, 0.5299], ["N", 0.0, 0.0, 0.5299], ["N", 0.1667, 0.3333, 0.5299], ["N", 0.3333, 0.6667, 0.5299], ["N", 0.3333, 0.1667, 0.5299], ["N", 0.5, 0.5, 0.5299], ["N", 0.6667, 0.8333, 0.5299], ["N", 0.5, 0.0, 0.5299], ["N", 0.6667, 0.3333, 0.5299], ["N", 0.8333, 0.6667, 0.5299], ["N", 0.8333, 0.1667, 0.5299], ["Ga", 0.0, 0.5, 0.4881], ["Ga", 0.1667, 0.8333, 0.4881], ["Ga", 0.0, 0.0, 0.4881], ["Ga", 0.1667, 0.3333, 0.4881], ["Ga", 0.3333, 0.6667, 0.4881], ["Ga", 0.3333, 0.1667, 0.4881], ["Ga", 0.5, 0.5, 0.4881], ["Ga", 0.6667, 0.8333, 0.4881], ["Ga", 0.5, 0.0, 0.4881], ["Ga", 0.6667, 0.3333, 0.4881], ["Ga", 0.8333, 0.6667, 0.4881], ["Ga", 0.8333, 0.1667, 0.4881], ["N", 0.1667, 0.6667, 0.4744], ["N", 0.3333, 1.0, 0.4744], ["N", 0.1667, 0.1667, 0.4744], ["N", 0.3333, 0.5, 0.4744], ["N", 0.5, 0.8333, 0.4744], ["N", 0.5, 0.3333, 0.4744], ["N", 0.6667, 0.6667, 0.4744], ["N", 0.8333, 1.0, 0.4744], ["N", 0.6667, 0.1667, 0.4744], ["N", 0.8333, 0.5, 0.4744], ["N", 0.0, 0.8333, 0.4744], ["N", 1.0, 0.3333, 0.4744], ["Ga", 0.1667, 0.6667, 0.4326], ["Ga", 0.3333, 1.0, 0.4326], ["Ga", 0.1667, 0.1667, 0.4326], ["Ga", 0.3333, 0.5, 0.4326], ["Ga", 0.5, 0.8333, 0.4326], ["Ga", 0.5, 0.3333, 0.4326], ["Ga", 0.6667, 0.6667, 0.4326], ["Ga", 0.8333, 1.0, 0.4326], ["Ga", 0.6667, 0.1667, 0.4326], ["Ga", 0.8333, 0.5, 0.4326], ["Ga", 0.0, 0.8333, 0.4326], ["Ga", 1.0, 0.3333, 0.4326], ["N", 0.0, 0.5, 0.419], ["N", 0.1667, 0.8333, 0.419], ["N", 0.0, 0.0, 0.419], ["N", 0.1667, 0.3333, 0.419], ["N", 0.3333, 0.6667, 0.419], ["N", 0.3333, 0.1667, 0.419], ["N", 0.5, 0.5, 0.419], ["N", 0.6667, 0.8333, 0.419], ["N", 0.5, 0.0, 0.419], ["N", 0.6667, 0.3333, 0.419], ["N", 0.8333, 0.6667, 0.419], ["N", 0.8333, 0.1667, 0.419], ["Ga", 0.0, 0.5, 0.3772], ["Ga", 0.1667, 0.8333, 0.3772], ["Ga", 0.0, 0.0, 0.3772], ["Ga", 0.1667, 0.3333, 0.3772], ["Ga", 0.3333, 0.6667, 0.3772], ["Ga", 0.3333, 0.1667, 0.3772], ["Ga", 0.5, 0.5, 0.3772], ["Ga", 0.6667, 0.8333, 0.3772], ["Ga", 0.5, 0.0, 0.3772], ["Ga", 0.6667, 0.3333, 0.3772], ["Ga", 0.8333, 0.6667, 0.3772], ["Ga", 0.8333, 0.1667, 0.3772], ["N", 0.1667, 0.6667, 0.3635], ["N", 0.3333, 1.0, 0.3635], ["N", 0.1667, 0.1667, 0.3635], ["N", 0.3333, 0.5, 0.3635], ["N", 0.5, 0.8333, 0.3635], ["N", 0.5, 0.3333, 0.3635], ["N", 0.6667, 0.6667, 0.3635], ["N", 0.8333, 1.0, 0.3635], ["N", 0.6667, 0.1667, 0.3635], ["N", 0.8333, 0.5, 0.3635], ["N", 0.0, 0.8333, 0.3635], ["N", 1.0, 0.3333, 0.3635], ["H", 0.3333, 1.0, 0.3417], ["H", 0.1667, 0.1667, 0.3417], ["H", 0.3333, 0.5, 0.3417], ["H", 0.5, 0.8333, 0.3417], ["H", 0.6667, 0.6667, 0.3417], ["H", 0.6667, 0.1667, 0.3417], ["H", 0.8333, 0.5, 0.3417], ["H", 0.0, 0.8333, 0.3417], ["H", 1.0, 0.3333, 0.3417], ["Ga", 0.0008, 0.5024, 0.9991], ["Ga", 0.1667, 0.8316, 0.9993], ["Ga", 0.0055, 0.003, 0.9992], ["Ga", 0.1729, 0.338, 0.0012], ["Ga", 0.3343, 0.6687, 0.9988], ["Ga", 0.3391, 0.1677, 0.9992], ["Ga", 0.499, 0.5001, 1.0], ["Ga", 0.6681, 0.8308, 0.0], ["Ga", 0.5053, 0.0037, 0.0003], ["Ga", 0.6725, 0.3416, 0.0011], ["Ga", 0.8355, 0.6686, 0.0022], ["Ga", 0.8345, 0.1663, 0.9991], ["N", 0.1688, 0.6681, 0.0134], ["N", 0.3352, 0.9986, 0.013], ["N", 0.1726, 0.1692, 0.0134], ["N", 0.3357, 0.5042, 0.0143], ["N", 0.5026, 0.8351, 0.0129], ["N", 0.4996, 0.3347, 0.0139], ["N", 0.6663, 0.6659, 0.0142], ["N", 0.8361, 0.9999, 0.0129], ["N", 0.6721, 0.1708, 0.0138], ["N", 0.8378, 0.5043, 0.0151], ["N", 0.0035, 0.8377, 0.0139], ["N", 0.0008, 0.3335, 0.0125], ["Ga", 0.1671, 0.6669, 0.0549], ["Ga", 0.3334, 0.9996, 0.055], ["Ga", 0.1678, 0.1669, 0.0552], ["Ga", 0.334, 0.501, 0.0555], ["Ga", 0.5, 0.8332, 0.0549], ["Ga", 0.4995, 0.3334, 0.0553], ["Ga", 0.6662, 0.6664, 0.0556], ["Ga", 0.8339, 0.0001, 0.0549], ["Ga", 0.6678, 0.1673, 0.0553], ["Ga", 0.8342, 0.5004, 0.0559], ["Ga", 0.001, 0.8344, 0.0554], ["Ga", 0.9997, 0.3335, 0.0548], ["N", 0.0, 0.5, 0.0691], ["N", 0.1667, 0.8333, 0.0691], ["N", 0.0, 0.0, 0.0691], ["N", 0.1667, 0.3333, 0.0691], ["N", 0.3333, 0.6667, 0.0691], ["N", 0.3333, 0.1667, 0.0691], ["N", 0.5, 0.5, 0.0691], ["N", 0.6667, 0.8333, 0.0691], ["N", 0.5, 0.0, 0.0691], ["N", 0.6667, 0.3333, 0.0691], ["N", 0.8333, 0.6667, 0.0691], ["N", 0.8333, 0.1667, 0.0691], ["Ga", 0.0, 0.5, 0.1109], ["Ga", 0.1667, 0.8333, 0.1109], ["Ga", 0.0, 0.0, 0.1109], ["Ga", 0.1667, 0.3333, 0.1109], ["Ga", 0.3333, 0.6667, 0.1109], ["Ga", 0.3333, 0.1667, 0.1109], ["Ga", 0.5, 0.5, 0.1109], ["Ga", 0.6667, 0.8333, 0.1109], ["Ga", 0.5, 0.0, 0.1109], ["Ga", 0.6667, 0.3333, 0.1109], ["Ga", 0.8333, 0.6667, 0.1109], ["Ga", 0.8333, 0.1667, 0.1109], ["N", 0.1667, 0.6667, 0.1246], ["N", 0.3333, 1.0, 0.1246], ["N", 0.1667, 0.1667, 0.1246], ["N", 0.3333, 0.5, 0.1246], ["N", 0.5, 0.8333, 0.1246], ["N", 0.5, 0.3333, 0.1246], ["N", 0.6667, 0.6667, 0.1246], ["N", 0.8333, 1.0, 0.1246], ["N", 0.6667, 0.1667, 0.1246], ["N", 0.8333, 0.5, 0.1246], ["N", 0.0, 0.8333, 0.1246], ["N", 1.0, 0.3333, 0.1246], ["Ga", 0.1667, 0.6667, 0.1663], ["Ga", 0.3333, 1.0, 0.1663], ["Ga", 0.1667, 0.1667, 0.1663], ["Ga", 0.3333, 0.5, 0.1663], ["Ga", 0.5, 0.8333, 0.1663], ["Ga", 0.5, 0.3333, 0.1663], ["Ga", 0.6667, 0.6667, 0.1663], ["Ga", 0.8333, 1.0, 0.1663], ["Ga", 0.6667, 0.1667, 0.1663], ["Ga", 0.8333, 0.5, 0.1663], ["Ga", 0.0, 0.8333, 0.1663], ["Ga", 1.0, 0.3333, 0.1663], ["N", 0.0, 0.5, 0.18], ["N", 0.1667, 0.8333, 0.18], ["N", 0.0, 0.0, 0.18], ["N", 0.1667, 0.3333, 0.18], ["N", 0.3333, 0.6667, 0.18], ["N", 0.3333, 0.1667, 0.18], ["N", 0.5, 0.5, 0.18], ["N", 0.6667, 0.8333, 0.18], ["N", 0.5, 0.0, 0.18], ["N", 0.6667, 0.3333, 0.18], ["N", 0.8333, 0.6667, 0.18], ["N", 0.8333, 0.1667, 0.18], ["Ga", 0.0, 0.5, 0.2218], ["Ga", 0.1667, 0.8333, 0.2218], ["Ga", 0.0, 0.0, 0.2218], ["Ga", 0.1667, 0.3333, 0.2218], ["Ga", 0.3333, 0.6667, 0.2218], ["Ga", 0.3333, 0.1667, 0.2218], ["Ga", 0.5, 0.5, 0.2218], ["Ga", 0.6667, 0.8333, 0.2218], ["Ga", 0.5, 0.0, 0.2218], ["Ga", 0.6667, 0.3333, 0.2218], ["Ga", 0.8333, 0.6667, 0.2218], ["Ga", 0.8333, 0.1667, 0.2218], ["N", 0.1667, 0.6667, 0.2354], ["N", 0.3333, 1.0, 0.2354], ["N", 0.1667, 0.1667, 0.2354], ["N", 0.3333, 0.5, 0.2354], ["N", 0.5, 0.8333, 0.2354], ["N", 0.5, 0.3333, 0.2354], ["N", 0.6667, 0.6667, 0.2354], ["N", 0.8333, 1.0, 0.2354], ["N", 0.6667, 0.1667, 0.2354], ["N", 0.8333, 0.5, 0.2354], ["N", 0.0, 0.8333, 0.2354], ["N", 1.0, 0.3333, 0.2354], ["H", 0.3333, 1.0, 0.2572], ["H", 0.1667, 0.1667, 0.2572], ["H", 0.3333, 0.5, 0.2572], ["H", 0.5, 0.8333, 0.2572], ["H", 0.6667, 0.6667, 0.2572], ["H", 0.6667, 0.1667, 0.2572], ["H", 0.8333, 0.5, 0.2572], ["H", 0.0, 0.8333, 0.2572], ["H", 1.0, 0.3333, 0.2572], ["O", 0.3296, 0.3743, 0.8581], ["O", 0.8812, 0.382, 0.6925], ["O", 0.553, 0.0459, 0.7956], ["O", 0.5809, 0.6608, 0.8517], ["O", 0.6386, 0.3432, 0.7364], ["Hf", 0.9411, 0.7654, 0.7626], ["O", 0.4614, 0.094, 0.8471], ["O", 0.9335, 0.5396, 0.8515], ["O", 0.2338, 0.8795, 0.6831], ["Hf", 0.9181, 0.9214, 0.8872], ["Hf", 0.5372, 0.7548, 0.885], ["Hf", 0.6649, 0.6515, 0.6612], ["O", 0.0412, 0.6067, 0.9023], ["O", 0.0679, 0.4367, 0.798], ["Hf", 0.0443, 0.0676, 0.7194], ["O", 0.7307, 0.8014, 0.9056], ["Hf", 0.8733, 0.1397, 0.8499], ["Ga", 0.3942, 0.2388, 0.6762], ["Hf", 0.7533, 0.7847, 0.8269], ["O", 0.478, 0.2989, 0.8114], ["O", 0.1426, 0.2659, 0.7362], ["Hf", 0.6709, 0.6526, 0.937], ["O", 0.6687, 0.3582, 0.9631], ["O", 0.3603, 0.1454, 0.9595], ["O", 0.1557, 0.8349, 0.6346], ["O", 0.411, 0.4057, 0.689], ["O", 0.7284, 0.1906, 0.8568], ["Hf", 0.5614, 0.6521, 0.7723], ["O", 0.7288, 0.3404, 0.7946], ["Hf", 0.2105, 0.7156, 0.7552], ["O", 0.3827, 0.8594, 0.731], ["O", 0.959, 0.946, 0.7509], ["O", 0.731, 0.546, 0.6881], ["O", 0.6833, 0.7915, 0.6903], ["O", 0.3231, 0.6411, 0.8955], ["Hf", 0.33, 0.9992, 0.7185], ["O", 0.9236, 0.105, 0.9009], ["O", 0.1787, 0.1553, 0.9129], ["O", 0.0459, 0.6657, 0.7873], ["O", 0.0429, 0.0391, 0.9599], ["O", 0.6629, 0.2956, 0.6413], ["O", 0.9802, 0.5048, 0.6367], ["Hf", 0.0327, 0.7222, 0.8289], ["O", 0.4867, 0.539, 0.639], ["Hf", 0.3022, 0.5167, 0.6599], ["Ga", 0.5457, 0.2001, 0.9463], ["Hf", 0.4886, 0.4658, 0.8328], ["O", 0.8974, 0.5729, 0.7453], ["O", 0.7267, 0.6693, 0.7479], ["O", 0.3651, 0.1229, 0.7517], ["O", 0.3168, 0.9738, 0.9057], ["O", 0.8396, 0.1375, 0.9579], ["Hf", 0.5413, 0.8312, 0.711], ["O", 0.2261, 0.1054, 0.6974], ["O", 0.2053, 0.6464, 0.8411], ["O", 0.4854, 0.1446, 0.6877], ["Hf", 0.5162, 0.2871, 0.7691], ["Hf", 0.3248, 0.5221, 0.9351], ["O", 0.0451, 0.3319, 0.8588], ["O", 0.3271, 0.7468, 0.7898], ["O", 0.4759, 0.8668, 0.8574], ["O", 0.8835, 0.7509, 0.8574], ["Hf", 0.4961, 0.0367, 0.8873], ["O", 0.6619, 0.8388, 0.7946], ["O", 0.4641, 0.9726, 0.6377], ["O", 0.4579, 0.427, 0.7567], ["Hf", 0.1284, 0.5329, 0.8782], ["Hf", 0.8258, 0.4604, 0.6612], ["Ga", 0.8093, 0.5617, 0.8749], ["Hf", 0.7183, 0.0484, 0.7781], ["O", 0.4997, 0.5825, 0.9102], ["O", 0.9926, 0.0096, 0.637], ["O", 0.9637, 0.9228, 0.6865], ["O", 0.5434, 0.0333, 0.9609], ["O", 0.1838, 0.357, 0.6369], ["O", 0.6685, 0.8272, 0.9597], ["O", 0.7639, 0.9248, 0.8564], ["Hf", 0.3272, 0.4289, 0.7261], ["O", 0.7984, 0.6206, 0.637], ["O", 0.213, 0.8897, 0.828], ["O", 0.1017, 0.5166, 0.7428], ["O", 0.1472, 0.3827, 0.9094], ["O", 0.9225, 0.7968, 0.8041], ["O", 0.1405, 0.8282, 0.9596], ["Hf", 0.9212, 0.4333, 0.7751], ["O", 0.3282, 0.661, 0.9598], ["O", 0.1427, 0.8465, 0.7421], ["O", 0.4934, 0.5209, 0.9606], ["O", 0.7814, 0.5775, 0.9125], ["Ga", 0.6056, 0.1122, 0.6602], ["O", 0.3913, 0.7252, 0.6799], ["Hf", 0.1599, 0.2504, 0.8778], ["O", 0.9353, 0.1413, 0.6979], ["Ga", 0.2403, 0.5648, 0.8102], ["O", 0.6499, 0.596, 0.8035], ["O", 0.2816, 0.6535, 0.6335], ["O", 0.7829, 0.1179, 0.6394], ["Ga", 0.7318, 0.5234, 0.7271], ["O", 0.3027, 0.1499, 0.642], ["O", 0.4349, 0.6362, 0.7363], ["Hf", 0.0289, 0.1891, 0.9384], ["Hf", 0.9756, 0.6566, 0.9375], ["O", 0.017, 0.8562, 0.9127], ["O", 0.0378, 0.0744, 0.856], ["O", 0.588, 0.9365, 0.9084], ["Hf", 0.8174, 0.9881, 0.6665], ["O", 0.1832, 0.349, 0.9614], ["O", 0.1917, 0.4469, 0.6961], ["O", 0.587, 0.2076, 0.9089], ["O", 0.6455, 0.4364, 0.8545], ["Ga", 0.6654, 0.9818, 0.9445], ["Hf", 0.6332, 0.2708, 0.8337], ["Hf", 0.1287, 0.9677, 0.6601], ["O", 0.7077, 0.8246, 0.6367], ["Ga", 0.3109, 0.811, 0.656], ["O", 0.8583, 0.1152, 0.8087], ["Hf", 0.1986, 0.9999, 0.9334], ["Hf", 0.9952, 0.3358, 0.7172], ["O", 0.3901, 0.5389, 0.8031], ["Hf", 0.3977, 0.9079, 0.8235], ["O", 0.6652, 0.9307, 0.7436], ["O", 0.9907, 0.5218, 0.961], ["O", 0.8314, 0.6804, 0.963], ["O", 0.6447, 0.0033, 0.6846], ["O", 0.863, 0.2502, 0.7528]]}, "structure_after_r2scan": {"lattice_angstrom": [[9.567, 5.524, 0.0], [-9.567, 5.524, 0.0], [0.0, 0.0, 46.844]], "sites_fractional": [["Ga", 0.9989, 0.4994, 0.5986], ["Ga", 0.1598, 0.8296, 0.5962], ["Ga", 0.9949, 0.9998, 0.5984], ["Ga", 0.1621, 0.3306, 0.5991], ["Ga", 0.3249, 0.6634, 0.5956], ["Ga", 0.3282, 0.164, 0.6011], ["Ga", 0.4945, 0.5024, 0.5987], ["Ga", 0.669, 0.8312, 0.5987], ["Ga", 0.4923, 0.9927, 0.5988], ["Ga", 0.6638, 0.3263, 0.6], ["Ga", 0.8284, 0.6595, 0.5978], ["Ga", 0.8262, 0.1604, 0.6014], ["N", 0.1599, 0.6648, 0.5829], ["N", 0.3303, 0.0006, 0.5852], ["N", 0.1656, 0.1652, 0.5856], ["N", 0.329, 0.4975, 0.5842], ["N", 0.4995, 0.8298, 0.5857], ["N", 0.497, 0.3322, 0.5883], ["N", 0.663, 0.6628, 0.5847], ["N", 0.8301, 0.9999, 0.5849], ["N", 0.6605, 0.1605, 0.5861], ["N", 0.827, 0.4922, 0.5849], ["N", 0.9917, 0.8303, 0.585], ["N", 0.993, 0.3276, 0.5864], ["Ga", 0.1652, 0.6661, 0.5423], ["Ga", 0.3335, 0.001, 0.5436], ["Ga", 0.167, 0.1667, 0.5439], ["Ga", 0.3327, 0.4992, 0.543], ["Ga", 0.5008, 0.8334, 0.5436], ["Ga", 0.4997, 0.333, 0.5445], ["Ga", 0.6663, 0.6664, 0.5433], ["Ga", 0.8331, 0.0007, 0.5436], ["Ga", 0.6666, 0.166, 0.5441], ["Ga", 0.8326, 0.4988, 0.5435], ["Ga", 0.9985, 0.8331, 0.5433], ["Ga", 0.9987, 0.3321, 0.5443], ["N", 0.0, 0.5, 0.5299], ["N", 0.1667, 0.8333, 0.5299], ["N", 0.0, 0.0, 0.5299], ["N", 0.1667, 0.3333, 0.5299], ["N", 0.3333, 0.6667, 0.5299], ["N", 0.3333, 0.1667, 0.5299], ["N", 0.5, 0.5, 0.5299], ["N", 0.6667, 0.8333, 0.5299], ["N", 0.5, 0.0, 0.5299], ["N", 0.6667, 0.3333, 0.5299], ["N", 0.8333, 0.6667, 0.5299], ["N", 0.8333, 0.1667, 0.5299], ["Ga", 0.0, 0.5, 0.4881], ["Ga", 0.1667, 0.8333, 0.4881], ["Ga", 0.0, 0.0, 0.4881], ["Ga", 0.1667, 0.3333, 0.4881], ["Ga", 0.3333, 0.6667, 0.4881], ["Ga", 0.3333, 0.1667, 0.4881], ["Ga", 0.5, 0.5, 0.4881], ["Ga", 0.6667, 0.8333, 0.4881], ["Ga", 0.5, 0.0, 0.4881], ["Ga", 0.6667, 0.3333, 0.4881], ["Ga", 0.8333, 0.6667, 0.4881], ["Ga", 0.8333, 0.1667, 0.4881], ["N", 0.1667, 0.6667, 0.4744], ["N", 0.3333, 1.0, 0.4744], ["N", 0.1667, 0.1667, 0.4744], ["N", 0.3333, 0.5, 0.4744], ["N", 0.5, 0.8333, 0.4744], ["N", 0.5, 0.3333, 0.4744], ["N", 0.6667, 0.6667, 0.4744], ["N", 0.8333, 1.0, 0.4744], ["N", 0.6667, 0.1667, 0.4744], ["N", 0.8333, 0.5, 0.4744], ["N", 0.0, 0.8333, 0.4744], ["N", 1.0, 0.3333, 0.4744], ["Ga", 0.1667, 0.6667, 0.4326], ["Ga", 0.3333, 1.0, 0.4326], ["Ga", 0.1667, 0.1667, 0.4326], ["Ga", 0.3333, 0.5, 0.4326], ["Ga", 0.5, 0.8333, 0.4326], ["Ga", 0.5, 0.3333, 0.4326], ["Ga", 0.6667, 0.6667, 0.4326], ["Ga", 0.8333, 1.0, 0.4326], ["Ga", 0.6667, 0.1667, 0.4326], ["Ga", 0.8333, 0.5, 0.4326], ["Ga", 0.0, 0.8333, 0.4326], ["Ga", 1.0, 0.3333, 0.4326], ["N", 0.0, 0.5, 0.419], ["N", 0.1667, 0.8333, 0.419], ["N", 0.0, 0.0, 0.419], ["N", 0.1667, 0.3333, 0.419], ["N", 0.3333, 0.6667, 0.419], ["N", 0.3333, 0.1667, 0.419], ["N", 0.5, 0.5, 0.419], ["N", 0.6667, 0.8333, 0.419], ["N", 0.5, 0.0, 0.419], ["N", 0.6667, 0.3333, 0.419], ["N", 0.8333, 0.6667, 0.419], ["N", 0.8333, 0.1667, 0.419], ["Ga", 0.0, 0.5, 0.3772], ["Ga", 0.1667, 0.8333, 0.3772], ["Ga", 0.0, 0.0, 0.3772], ["Ga", 0.1667, 0.3333, 0.3772], ["Ga", 0.3333, 0.6667, 0.3772], ["Ga", 0.3333, 0.1667, 0.3772], ["Ga", 0.5, 0.5, 0.3772], ["Ga", 0.6667, 0.8333, 0.3772], ["Ga", 0.5, 0.0, 0.3772], ["Ga", 0.6667, 0.3333, 0.3772], ["Ga", 0.8333, 0.6667, 0.3772], ["Ga", 0.8333, 0.1667, 0.3772], ["N", 0.1667, 0.6667, 0.3635], ["N", 0.3333, 1.0, 0.3635], ["N", 0.1667, 0.1667, 0.3635], ["N", 0.3333, 0.5, 0.3635], ["N", 0.5, 0.8333, 0.3635], ["N", 0.5, 0.3333, 0.3635], ["N", 0.6667, 0.6667, 0.3635], ["N", 0.8333, 1.0, 0.3635], ["N", 0.6667, 0.1667, 0.3635], ["N", 0.8333, 0.5, 0.3635], ["N", 0.0, 0.8333, 0.3635], ["N", 1.0, 0.3333, 0.3635], ["H", 0.3333, 1.0, 0.3417], ["H", 0.1667, 0.1667, 0.3417], ["H", 0.3333, 0.5, 0.3417], ["H", 0.5, 0.8333, 0.3417], ["H", 0.6667, 0.6667, 0.3417], ["H", 0.6667, 0.1667, 0.3417], ["H", 0.8333, 0.5, 0.3417], ["H", 0.0, 0.8333, 0.3417], ["H", 1.0, 0.3333, 0.3417], ["Ga", 0.0026, 0.5038, 0.9998], ["Ga", 0.1689, 0.8333, 0.9995], ["Ga", 0.0077, 0.005, 0.9989], ["Ga", 0.1751, 0.3395, 0.0011], ["Ga", 0.336, 0.6702, 0.999], ["Ga", 0.3412, 0.1691, 0.9993], ["Ga", 0.5013, 0.5018, 0.9999], ["Ga", 0.6702, 0.8321, 0.0001], ["Ga", 0.5075, 0.0048, 0.0003], ["Ga", 0.6743, 0.3427, 0.0013], ["Ga", 0.8376, 0.6698, 0.0023], ["Ga", 0.8371, 0.1678, 0.999], ["N", 0.171, 0.6699, 0.0137], ["N", 0.3376, 0.0002, 0.013], ["N", 0.1748, 0.1709, 0.0133], ["N", 0.3378, 0.5057, 0.0143], ["N", 0.5046, 0.8363, 0.013], ["N", 0.5014, 0.3361, 0.014], ["N", 0.6684, 0.6673, 0.0142], ["N", 0.8383, 0.0014, 0.0129], ["N", 0.6744, 0.1721, 0.0139], ["N", 0.8392, 0.5055, 0.0154], ["N", 0.0057, 0.8394, 0.0138], ["N", 0.003, 0.3347, 0.0126], ["Ga", 0.1673, 0.6672, 0.0551], ["Ga", 0.3337, 0.9998, 0.055], ["Ga", 0.1681, 0.1671, 0.055], ["Ga", 0.3342, 0.5012, 0.0554], ["Ga", 0.5002, 0.8334, 0.0549], ["Ga", 0.4996, 0.3337, 0.0553], ["Ga", 0.6664, 0.6665, 0.0556], ["Ga", 0.8342, 0.0002, 0.0549], ["Ga", 0.6681, 0.1675, 0.0553], ["Ga", 0.8341, 0.5005, 0.056], ["Ga", 0.0012, 0.8347, 0.0553], ["Ga", 0.9999, 0.3335, 0.0548], ["N", 0.0, 0.5, 0.0691], ["N", 0.1667, 0.8333, 0.0691], ["N", 0.0, 0.0, 0.0691], ["N", 0.1667, 0.3333, 0.0691], ["N", 0.3333, 0.6667, 0.0691], ["N", 0.3333, 0.1667, 0.0691], ["N", 0.5, 0.5, 0.0691], ["N", 0.6667, 0.8333, 0.0691], ["N", 0.5, 0.0, 0.0691], ["N", 0.6667, 0.3333, 0.0691], ["N", 0.8333, 0.6667, 0.0691], ["N", 0.8333, 0.1667, 0.0691], ["Ga", 0.0, 0.5, 0.1109], ["Ga", 0.1667, 0.8333, 0.1109], ["Ga", 0.0, 0.0, 0.1109], ["Ga", 0.1667, 0.3333, 0.1109], ["Ga", 0.3333, 0.6667, 0.1109], ["Ga", 0.3333, 0.1667, 0.1109], ["Ga", 0.5, 0.5, 0.1109], ["Ga", 0.6667, 0.8333, 0.1109], ["Ga", 0.5, 0.0, 0.1109], ["Ga", 0.6667, 0.3333, 0.1109], ["Ga", 0.8333, 0.6667, 0.1109], ["Ga", 0.8333, 0.1667, 0.1109], ["N", 0.1667, 0.6667, 0.1246], ["N", 0.3333, 1.0, 0.1246], ["N", 0.1667, 0.1667, 0.1246], ["N", 0.3333, 0.5, 0.1246], ["N", 0.5, 0.8333, 0.1246], ["N", 0.5, 0.3333, 0.1246], ["N", 0.6667, 0.6667, 0.1246], ["N", 0.8333, 1.0, 0.1246], ["N", 0.6667, 0.1667, 0.1246], ["N", 0.8333, 0.5, 0.1246], ["N", 0.0, 0.8333, 0.1246], ["N", 1.0, 0.3333, 0.1246], ["Ga", 0.1667, 0.6667, 0.1663], ["Ga", 0.3333, 1.0, 0.1663], ["Ga", 0.1667, 0.1667, 0.1663], ["Ga", 0.3333, 0.5, 0.1663], ["Ga", 0.5, 0.8333, 0.1663], ["Ga", 0.5, 0.3333, 0.1663], ["Ga", 0.6667, 0.6667, 0.1663], ["Ga", 0.8333, 1.0, 0.1663], ["Ga", 0.6667, 0.1667, 0.1663], ["Ga", 0.8333, 0.5, 0.1663], ["Ga", 0.0, 0.8333, 0.1663], ["Ga", 1.0, 0.3333, 0.1663], ["N", 0.0, 0.5, 0.18], ["N", 0.1667, 0.8333, 0.18], ["N", 0.0, 0.0, 0.18], ["N", 0.1667, 0.3333, 0.18], ["N", 0.3333, 0.6667, 0.18], ["N", 0.3333, 0.1667, 0.18], ["N", 0.5, 0.5, 0.18], ["N", 0.6667, 0.8333, 0.18], ["N", 0.5, 0.0, 0.18], ["N", 0.6667, 0.3333, 0.18], ["N", 0.8333, 0.6667, 0.18], ["N", 0.8333, 0.1667, 0.18], ["Ga", 0.0, 0.5, 0.2218], ["Ga", 0.1667, 0.8333, 0.2218], ["Ga", 0.0, 0.0, 0.2218], ["Ga", 0.1667, 0.3333, 0.2218], ["Ga", 0.3333, 0.6667, 0.2218], ["Ga", 0.3333, 0.1667, 0.2218], ["Ga", 0.5, 0.5, 0.2218], ["Ga", 0.6667, 0.8333, 0.2218], ["Ga", 0.5, 0.0, 0.2218], ["Ga", 0.6667, 0.3333, 0.2218], ["Ga", 0.8333, 0.6667, 0.2218], ["Ga", 0.8333, 0.1667, 0.2218], ["N", 0.1667, 0.6667, 0.2354], ["N", 0.3333, 1.0, 0.2354], ["N", 0.1667, 0.1667, 0.2354], ["N", 0.3333, 0.5, 0.2354], ["N", 0.5, 0.8333, 0.2354], ["N", 0.5, 0.3333, 0.2354], ["N", 0.6667, 0.6667, 0.2354], ["N", 0.8333, 1.0, 0.2354], ["N", 0.6667, 0.1667, 0.2354], ["N", 0.8333, 0.5, 0.2354], ["N", 0.0, 0.8333, 0.2354], ["N", 1.0, 0.3333, 0.2354], ["H", 0.3333, 1.0, 0.2572], ["H", 0.1667, 0.1667, 0.2572], ["H", 0.3333, 0.5, 0.2572], ["H", 0.5, 0.8333, 0.2572], ["H", 0.6667, 0.6667, 0.2572], ["H", 0.6667, 0.1667, 0.2572], ["H", 0.8333, 0.5, 0.2572], ["H", 0.0, 0.8333, 0.2572], ["H", 1.0, 0.3333, 0.2572], ["O", 0.3432, 0.3785, 0.8569], ["O", 0.8899, 0.3842, 0.6924], ["O", 0.5705, 0.0537, 0.7967], ["O", 0.5944, 0.6608, 0.8525], ["O", 0.6521, 0.3528, 0.7348], ["Hf", 0.9543, 0.7733, 0.7629], ["O", 0.4704, 0.0974, 0.8469], ["O", 0.9517, 0.5476, 0.8528], ["O", 0.241, 0.8808, 0.6835], ["Hf", 0.9294, 0.9275, 0.8877], ["Hf", 0.5484, 0.7597, 0.8847], ["Hf", 0.6687, 0.651, 0.6613], ["O", 0.0535, 0.605, 0.904], ["O", 0.079, 0.4429, 0.7983], ["Hf", 0.0544, 0.0711, 0.7202], ["O", 0.7417, 0.8071, 0.906], ["Hf", 0.8778, 0.144, 0.852], ["Ga", 0.4049, 0.2419, 0.676], ["Hf", 0.7665, 0.7855, 0.828], ["O", 0.4902, 0.3038, 0.8106], ["O", 0.1531, 0.2681, 0.7367], ["Hf", 0.6778, 0.6552, 0.9366], ["O", 0.6699, 0.3598, 0.9634], ["O", 0.3635, 0.1472, 0.9597], ["O", 0.1605, 0.8369, 0.635], ["O", 0.4237, 0.4101, 0.6889], ["O", 0.7342, 0.1973, 0.8585], ["Hf", 0.5809, 0.681, 0.7712], ["O", 0.74, 0.3484, 0.7933], ["Hf", 0.2191, 0.7191, 0.7545], ["O", 0.3938, 0.8658, 0.7305], ["O", 0.9676, 0.9542, 0.7522], ["O", 0.7471, 0.5573, 0.6882], ["O", 0.6918, 0.7938, 0.6906], ["O", 0.3326, 0.646, 0.8948], ["Hf", 0.3408, 0.0051, 0.719], ["O", 0.9257, 0.1101, 0.9005], ["O", 0.1766, 0.1509, 0.9119], ["O", 0.061, 0.6714, 0.7868], ["O", 0.0478, 0.0441, 0.9599], ["O", 0.6691, 0.2984, 0.6416], ["O", 0.9854, 0.5083, 0.6369], ["Hf", 0.0476, 0.7264, 0.8287], ["O", 0.4906, 0.5379, 0.6389], ["Hf", 0.3068, 0.5154, 0.6599], ["Ga", 0.5494, 0.2013, 0.9464], ["Hf", 0.5, 0.4729, 0.8307], ["O", 0.9113, 0.5816, 0.7455], ["O", 0.7408, 0.6789, 0.7479], ["O", 0.3858, 0.1285, 0.7521], ["O", 0.3278, 0.9801, 0.906], ["O", 0.8458, 0.1401, 0.9581], ["Hf", 0.545, 0.8289, 0.7111], ["O", 0.2369, 0.1098, 0.6979], ["O", 0.2169, 0.6562, 0.8402], ["O", 0.4954, 0.1473, 0.6877], ["Hf", 0.534, 0.2989, 0.7684], ["Hf", 0.3321, 0.5278, 0.9351], ["O", 0.0537, 0.3355, 0.8589], ["O", 0.3394, 0.7554, 0.7886], ["O", 0.4871, 0.8711, 0.8571], ["O", 0.8981, 0.7568, 0.8581], ["Hf", 0.5073, 0.0439, 0.8873], ["O", 0.6823, 0.8546, 0.7978], ["O", 0.4713, 0.9727, 0.6385], ["O", 0.4684, 0.432, 0.7564], ["Hf", 0.1378, 0.5379, 0.8777], ["Hf", 0.832, 0.4625, 0.6615], ["Ga", 0.8187, 0.5641, 0.8745], ["Hf", 0.7309, 0.0496, 0.7791], ["O", 0.508, 0.5894, 0.9103], ["O", 0.9979, 0.0104, 0.6377], ["O", 0.9731, 0.9248, 0.6875], ["O", 0.5495, 0.0358, 0.9612], ["O", 0.1847, 0.3569, 0.6372], ["O", 0.672, 0.8289, 0.9599], ["O", 0.7746, 0.9278, 0.8568], ["Hf", 0.3386, 0.4304, 0.7265], ["O", 0.7996, 0.6201, 0.6368], ["O", 0.2237, 0.8963, 0.8282], ["O", 0.1092, 0.5179, 0.7425], ["O", 0.1584, 0.3855, 0.9089], ["O", 0.9354, 0.7989, 0.8044], ["O", 0.1456, 0.8317, 0.9599], ["Hf", 0.9339, 0.4371, 0.7746], ["O", 0.3333, 0.6645, 0.96], ["O", 0.1554, 0.8562, 0.7424], ["O", 0.4975, 0.5244, 0.9607], ["O", 0.7889, 0.5799, 0.9121], ["Ga", 0.6149, 0.113, 0.6608], ["O", 0.3964, 0.7231, 0.6804], ["Hf", 0.1725, 0.2569, 0.8767], ["O", 0.9405, 0.1395, 0.6991], ["Ga", 0.2525, 0.5741, 0.8094], ["O", 0.6605, 0.6088, 0.8022], ["O", 0.2868, 0.6548, 0.6339], ["O", 0.7864, 0.1184, 0.6403], ["Ga", 0.7467, 0.5345, 0.7272], ["O", 0.3097, 0.1521, 0.6422], ["O", 0.4373, 0.6364, 0.7359], ["Hf", 0.0353, 0.194, 0.9377], ["Hf", 0.9814, 0.6588, 0.9376], ["O", 0.0236, 0.8565, 0.9133], ["O", 0.0457, 0.0797, 0.8563], ["O", 0.5955, 0.9405, 0.9085], ["Hf", 0.825, 0.9876, 0.6674], ["O", 0.1874, 0.353, 0.9614], ["O", 0.1992, 0.4451, 0.696], ["O", 0.5944, 0.2125, 0.9093], ["O", 0.6604, 0.4412, 0.8526], ["Ga", 0.6721, 0.9847, 0.9445], ["Hf", 0.6416, 0.2714, 0.8323], ["Hf", 0.1368, 0.9705, 0.6608], ["O", 0.7118, 0.8248, 0.6372], ["Ga", 0.3161, 0.8116, 0.6563], ["O", 0.8625, 0.1297, 0.8102], ["Hf", 0.2046, 0.0018, 0.9332], ["Hf", 0.0046, 0.3373, 0.7169], ["O", 0.4061, 0.555, 0.8027], ["Hf", 0.4077, 0.9127, 0.8237], ["O", 0.6509, 0.8921, 0.7481], ["O", 0.993, 0.5251, 0.962], ["O", 0.8353, 0.6816, 0.9632], ["O", 0.6536, 0.0067, 0.6866], ["O", 0.8736, 0.2506, 0.7527]]}, "definitions": "The barrier for holes is the channel's valence edge less the insulator's, and that for electrons is the insulator's conduction edge less the channel's. By our own rule, the glass's valence edge passes over one filled level for every 20 anions, which in oxides usually puts it 0.2 to 0.7 eV under the highest, and with nitrogen can put it further. Its conduction edge passes over up to as many empty levels that are spread over fewer than ten atoms.", "run_times": ["r²SCAN and HSE06 on the channel's crystal (4 atoms): 11 s on 16 vCPUs (Intel Xeon).", "melt, quench and vibrations of the glass with PET-MAD, 6 runs (116 atoms): 2,748 to 3,529 s each on 4 vCPUs (AMD EPYC).", "r²SCAN relaxation of the glass in the DFT code, 6 runs (116 atoms): 183 to 1,103 s each on 16 vCPUs (AMD EPYC).", "levels of the glass in the DFT code, once with HSE06 and twice with dielectric-dependent PBE0, 6 runs (116 atoms): 951 to 1,694 s each on 16 vCPUs (AMD EPYC).", "melt and quench of the insulator on the channel with PET-MAD, 10 runs (293 atoms): 785 to 4,242 s each on 16 vCPUs (AMD EPYC, Intel Xeon).", "r²SCAN relaxation of the stack in the DFT code, 10 runs (383 atoms): 478 to 972 s each on 16 vCPUs (AMD EPYC)."]}